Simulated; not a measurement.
{"material": "Pd₂Si on CdTe(110)", "family": "semiconductors under one contact", "design": {"semiconductor": "CdTe", "face": "(110)", "contact": "Pd2Si"}, "name": "Pd₂Si on CdTe(110)", "semiconductor": "CdTe", "semiconductor_face": "(110)", "contact": "Pd2Si", "contact_structure": "Fe₂P type", "contact_space_group": "P-62m", "spin": "none, so any magnetic order is left out", "terminating_element": null, "segregated_element": null, "method": "Periodic cells of alternating semiconductor and contact, each with two interfaces and its own orientation of the contact, which takes the strain. The learned potential PET-MAD chose each cell's endings and arrangement. Our DFT code then relaxed all but the semiconductor's middle in r²SCAN (PAW, 480 eV). A barrier joins r²SCAN's Fermi level to the bulk's HSE06 band edges through the electrostatic potential in that middle, with spin–orbit coupling in the valence edge. It and the interface energy are means of the cell's two interfaces. The interface energy is against the bulk semiconductor and the strained contact, whose strain energy is the learned potential's, at the chemical potentials given, which are in the middle of any range that is left free, and against the pure element for any added atoms. That with no reservoir has each cell at the potentials that favour it least, of those that the two crystals allow. A relaxation has settled once its forces are under 0.12 eV/Å and the next step promises under 0.03 eV, or once they are under 0.35 eV/Å and two steps have gained under 0.03 eV.", "check_against_measurements": {"summary": "The calculated electron barriers were compared with 84 published values, for cleanly laid metals and a few silicides on 16 semiconductors, and their difference between two semiconductors under one contact was 0.42 eV off (root mean square), or 0.38 eV without two partly finished cases. Diamond, SiC, GaN and ZnO were then set aside, as their barriers had been 0.6 to 1.2 eV off in separate checks of changing the contact, and on the other eleven it was 0.30 eV off, against 0.58 eV for predicting none, with barriers that were 0.16 eV too low on average, and nearly 0.4 eV on ZnS, ZnTe and CdTe. The difference between two contacts on one III–V crystal was worse than predicting none, and so was that between two nitrides or other such compounds on Si or Ge. On Ge, counting a later comparison, six of the seven contacts that were calculated under 0.35 eV measure 0.49 to 0.60. The ordered alloys, InAs, GaSb, AlSb, AlP, BP, BAs, BeTe, CdSe, the polar faces of CdS, compound contacts on any of these but Si and Ge, hole barriers, interface energies and the effect of changing the face are unchecked.", "properties": {"electron barrier": {"bar": "missed, with an error in a change of 0.42 eV, against a bar of 0.40 and 1.50 for predicting no change, once two partly finished cases are counted", "least_change_taken_as_resolved": "0.45 eV"}}, "failed": {"a barrier's change between two contacts on one III–V crystal": "an error in a change of 0.22 eV, against a bar of 0.40 and 0.17 for predicting no change", "a barrier's change between two nitrides or other such compounds on Si or Ge": "an error in a change of 0.36 eV, against a bar of 0.40 and 0.26 for predicting no change"}}, "notes": ["every interface is clean and at 0 K; the search lets the outer 3 to 4 Å of each crystal mix, which for a reactive metal can take up most or all of the contact, as that may be only 11 Å thick", "the search is short and can miss the lowest arrangement, and the barriers have no image lowering or band bending", "the k-mesh is shifted to leave out the zone's centre, so states at a band's very edge aren't sampled; a negative barrier means that the Fermi level lies in the band, and its size is rough", "VASP supplied the band edges' small steps from the k-mesh to the true extrema, and the spin–orbit shift"], "electron_barrier_eV": 0.29, "hole_barrier_eV": 0.96, "hse06_band_gap_eV": 1.24, "interface_energy_J_per_m2": 0.81, "interface_energy_with_no_reservoir_J_per_m2": 1.23, "values_are": "means over the cells", "cells_without_a_result": 0, "barrier_standard_error_eV": 0.07, "barrier_standard_error_is": "from the 0.14 eV by which such a contact's cells usually scatter", "chemical_potentials_against_the_elements_eV": {"Cd": -0.57, "Te": -0.57, "Pd": -0.52, "Si": -1.04}, "cells": [{"contact_face": "(10-10)", "contact_strains_percent": [1.4, -0.6], "area_angstrom2": 91.3, "formula": "Cd33Pd56Si24Te35", "electron_barrier_eV": 0.34, "hole_barrier_eV": 0.9, "interface_energy_J_per_m2": 0.75, "k_mesh": [4, 2, 1], "largest_force_eV_per_angstrom": 0.062, "relaxation_settled": true, "thickest_mixed_layer_angstrom": 0.0, "contact_atoms": 80, "contact_atoms_over_3.6_angstrom_from_the_semiconductors": 56, "structure_from_the_learned_potential": {"lattice_angstrom": [[0.0, 6.561, 0.0], [-13.917, 0.0, 0.0], [-5.207, -0.617, 37.987]], "species": ["Pd", "Pd", "Pd", "Pd", "Si", "Si", "Si", "Si", "Pd", "Pd", "Pd", "Pd", "Pd", "Pd", "Pd", "Pd", "Te", "Cd", "Te", "Te", "Te", "Te", "Te", "Cd", "Cd", "Cd", "Te", "Te", "Te", "Cd", "Cd", "Cd", "Te", "Te", "Te", "Cd", "Cd", "Cd", "Te", "Te", "Te", "Cd", "Cd", "Cd", "Te", "Te", "Te", "Cd", "Cd", "Cd", "Te", "Te", "Te", "Cd", "Cd", "Cd", "Te", "Te", "Te", "Cd", "Cd", "Cd", "Te", "Te", "Te", "Cd", "Cd", "Cd", "Cd", "Cd", "Cd", "Te", "Te", "Te", "Te", "Te", "Te", "Cd", "Cd", "Cd", "Cd", "Cd", "Te", "Te", "Pd", "Pd", "Pd", "Pd", "Pd", "Pd", "Pd", "Pd", "Si", "Si", "Si", "Si", "Pd", "Pd", "Pd", "Pd", "Pd", "Pd", "Pd", "Pd", "Si", "Si", "Si", "Si", "Pd", "Pd", "Pd", "Pd", "Pd", "Pd", "Pd", "Pd", "Si", "Si", "Si", "Si", "Pd", "Pd", "Pd", "Pd", "Pd", "Pd", "Pd", "Pd", "Si", "Si", "Si", "Si", "Pd", "Pd", "Pd", "Pd", "Pd", "Pd", "Pd", "Pd", "Si", "Si", "Si", "Si", "Pd", "Pd", "Pd", "Pd"], "cartesian_positions_angstrom": [[-4.652, 3.79, -13.752], [-11.638, 3.783, -13.801], [-8.122, 3.801, -13.651], [-1.08, 3.789, -13.674], [-11.619, 1.344, -13.384], [-4.635, 1.278, -13.339], [-8.063, 1.34, -13.267], [-1.162, 1.333, -13.289], [-13.303, 6.179, -13.074], [-9.887, 6.188, -13.079], [-2.9, 6.114, -12.996], [-6.352, 6.125, -12.98], [-6.264, 2.302, -11.955], [-2.967, 2.3, -11.997], [-13.277, 2.241, -11.919], [-9.925, 2.259, -11.966], [-4.632, 4.685, -11.264], [-11.596, 4.787, -11.246], [-8.724, 4.658, -11.117], [-0.559, 4.653, -11.125], [-11.584, 1.805, -9.518], [-2.409, 1.624, -9.381], [-6.86, 1.629, -9.36], [0.001, 0.208, -9.132], [-9.256, 0.199, -9.116], [-4.633, -0.015, -8.928], [0.015, 4.928, -6.961], [-9.291, 4.922, -6.951], [-4.632, 4.772, -6.813], [-11.599, 3.257, -6.993], [-6.999, 3.228, -7.012], [-2.268, 3.218, -7.024], [-11.598, 1.64, -4.639], [-6.959, 1.64, -4.639], [-2.32, 1.64, -4.639], [-9.278, 0.0, -4.639], [-4.639, 0.0, -4.639], [0.0, 0.0, -4.639], [-9.278, 4.92, -2.32], [-4.639, 4.92, -2.32], [0.0, 4.92, -2.32], [-6.959, 3.28, -2.32], [-2.32, 3.28, -2.32], [-11.598, 3.28, -2.32], [-6.959, 1.64, 0.0], [-2.32, 1.64, 0.0], [-11.598, 1.64, 0.0], [-4.639, 0.0, 0.0], [0.0, 0.0, 0.0], [-9.278, 0.0, 0.0], [-4.639, 4.92, 2.32], [0.0, 4.92, 2.32], [-9.278, 4.92, 2.32], [-2.32, 3.28, 2.32], [-11.598, 3.28, 2.32], [-6.959, 3.28, 2.32], [-2.32, 1.64, 4.639], [-11.598, 1.64, 4.639], [-6.959, 1.64, 4.639], [0.0, 0.0, 4.639], [-9.278, 0.0, 4.639], [-4.639, 0.0, 4.639], [-0.009, 4.883, 6.926], [-9.261, 4.882, 6.924], [-4.636, 4.973, 6.997], [-11.593, 3.282, 6.952], [-6.904, 3.275, 6.958], [-2.363, 3.275, 6.959], [-13.885, 0.041, 9.146], [-9.295, 0.043, 9.138], [-4.637, 0.074, 9.348], [-7.004, 1.666, 9.301], [-2.267, 1.66, 9.297], [-11.592, 1.686, 9.318], [-4.635, 4.674, 11.413], [-9.51, 4.956, 11.539], [-13.674, 4.942, 11.542], [-7.11, 3.351, 11.661], [-2.162, 3.354, 11.647], [-11.586, 2.838, 11.983], [-13.348, 0.781, 13.235], [-9.821, 0.786, 13.234], [-2.638, 0.923, 13.306], [-6.609, 0.918, 13.302], [-11.58, 4.963, 13.86], [-1.213, 4.95, 13.99], [-8.034, 4.956, 13.984], [-4.615, 5.029, 14.106], [-11.581, 2.241, 14.793], [-4.621, 2.205, 14.961], [-1.076, 2.305, 15.077], [-8.166, 2.308, 15.07], [-13.246, 4.03, 15.308], [-9.913, 4.03, 15.309], [-6.321, 4.007, 15.384], [-2.923, 4.003, 15.392], [-6.403, 6.49, 15.779], [-2.845, 6.493, 15.784], [-9.914, 6.435, 15.781], [-13.245, 6.431, 15.782], [-1.11, 4.624, 17.127], [-4.62, 4.773, 17.276], [-8.142, 4.621, 17.124], [-11.577, 4.754, 17.404], [-1.088, 0.856, 17.132], [-4.624, 0.683, 17.254], [-8.154, 0.858, 17.13], [-11.579, 0.67, 17.302], [-13.164, 2.478, 17.199], [-2.99, 2.472, 17.263], [-6.255, 2.478, 17.257], [-9.995, 2.474, 17.198], [-13.438, 6.436, 18.698], [-2.737, 6.432, 18.658], [-6.509, 6.43, 18.646], [-9.718, 6.437, 18.704], [-13.321, 4.02, 19.092], [-2.86, 4.053, 19.074], [-6.362, 4.038, 19.084], [-9.841, 4.017, 19.093], [-1.112, 2.128, 19.342], [-4.632, 1.818, 19.531], [-8.123, 2.129, 19.347], [-11.58, 1.888, 19.518], [-1.118, 5.261, 20.624], [-4.645, 5.284, 20.51], [-8.098, 5.217, 20.59], [-11.588, 5.264, 20.526], [-13.372, 0.742, 20.944], [-2.777, 0.755, 20.9], [-6.47, 0.729, 20.909], [-9.755, 0.76, 20.936], [-13.329, 3.135, 21.358], [-2.87, 3.146, 21.292], [-6.377, 3.131, 21.33], [-9.838, 3.139, 21.358], [-1.131, 1.413, 22.826], [-4.639, 1.398, 22.705], [-8.082, 1.43, 22.859], [-11.597, 1.424, 22.813], [-1.14, 4.034, 22.842], [-4.632, 4.034, 22.752], [-8.075, 4.01, 22.872], [-11.6, 4.012, 22.83], [-13.267, 5.748, 22.782], [-2.9, 5.746, 22.71], [-6.392, 5.746, 22.76], [-9.849, 5.744, 22.724]]}, "structure_relaxed_in_r2scan": {"lattice_angstrom": [[0.0, 6.561, 0.0], [-13.917, 0.0, 0.0], [-5.207, -0.561, 38.009]], "species": ["Pd", "Pd", "Pd", "Pd", "Si", "Si", "Si", "Si", "Pd", "Pd", "Pd", "Pd", "Pd", "Pd", "Pd", "Pd", "Te", "Cd", "Te", "Te", "Te", "Te", "Te", "Cd", "Cd", "Cd", "Te", "Te", "Te", "Cd", "Cd", "Cd", "Te", "Te", "Te", "Cd", "Cd", "Cd", "Te", "Te", "Te", "Cd", "Cd", "Cd", "Te", "Te", "Te", "Cd", "Cd", "Cd", "Te", "Te", "Te", "Cd", "Cd", "Cd", "Te", "Te", "Te", "Cd", "Cd", "Cd", "Te", "Te", "Te", "Cd", "Cd", "Cd", "Cd", "Cd", "Cd", "Te", "Te", "Te", "Te", "Te", "Te", "Cd", "Cd", "Cd", "Cd", "Cd", "Te", "Te", "Pd", "Pd", "Pd", "Pd", "Pd", "Pd", "Pd", "Pd", "Si", "Si", "Si", "Si", "Pd", "Pd", "Pd", "Pd", "Pd", "Pd", "Pd", "Pd", "Si", "Si", "Si", "Si", "Pd", "Pd", "Pd", "Pd", "Pd", "Pd", "Pd", "Pd", "Si", "Si", "Si", "Si", "Pd", "Pd", "Pd", "Pd", "Pd", "Pd", "Pd", "Pd", "Si", "Si", "Si", "Si", "Pd", "Pd", "Pd", "Pd", "Pd", "Pd", "Pd", "Pd", "Si", "Si", "Si", "Si", "Pd", "Pd", "Pd", "Pd"], "cartesian_positions_angstrom": [[-4.646, 3.735, -13.736], [-11.636, 3.744, -13.828], [-8.149, 3.764, -13.681], [-1.061, 3.753, -13.692], [-11.63, 1.345, -13.406], [-4.64, 1.276, -13.31], [-8.057, 1.325, -13.295], [-1.176, 1.32, -13.314], [-13.334, 6.208, -13.133], [-9.871, 6.231, -13.13], [-2.888, 6.126, -13.04], [-6.365, 6.13, -13.021], [-6.31, 2.309, -11.923], [-2.937, 2.299, -11.953], [-13.303, 2.239, -11.888], [-9.913, 2.264, -11.926], [-4.636, 4.702, -11.286], [-11.598, 4.877, -11.349], [-8.716, 4.681, -11.16], [-0.563, 4.677, -11.154], [-11.577, 1.764, -9.506], [-2.405, 1.64, -9.345], [-6.854, 1.641, -9.321], [-0.023, 0.186, -9.141], [-9.224, 0.18, -9.126], [-4.629, -0.021, -8.961], [0.025, 4.926, -6.95], [-9.296, 4.92, -6.943], [-4.631, 4.789, -6.816], [-11.596, 3.248, -7.009], [-6.997, 3.24, -7.003], [-2.269, 3.232, -7.014], [-11.598, 1.64, -4.639], [-6.959, 1.64, -4.639], [-2.32, 1.64, -4.639], [-9.278, 0.0, -4.639], [-4.639, 0.0, -4.639], [0.0, 0.0, -4.639], [-9.278, 4.92, -2.32], [-4.639, 4.92, -2.32], [0.0, 4.92, -2.32], [-6.959, 3.28, -2.32], [-2.32, 3.28, -2.32], [-11.598, 3.28, -2.32], [-6.959, 1.64, 0.0], [-2.32, 1.64, 0.0], [-11.598, 1.64, 0.0], [-4.639, 0.0, 0.0], [0.0, 0.0, 0.0], [-9.278, 0.0, 0.0], [-4.639, 4.92, 2.32], [0.0, 4.92, 2.32], [-9.278, 4.92, 2.32], [-2.32, 3.28, 2.32], [-11.598, 3.28, 2.32], [-6.959, 3.28, 2.32], [-2.32, 1.64, 4.639], [-11.598, 1.64, 4.639], [-6.959, 1.64, 4.639], [0.0, 0.0, 4.639], [-9.278, 0.0, 4.639], [-4.639, 0.0, 4.639], [-0.008, 4.894, 6.93], [-9.268, 4.894, 6.928], [-4.637, 4.972, 6.981], [-11.597, 3.285, 6.962], [-6.915, 3.278, 6.965], [-2.359, 3.276, 6.968], [-13.897, 0.051, 9.162], [-9.293, 0.052, 9.157], [-4.64, 0.085, 9.327], [-7.007, 1.68, 9.306], [-2.271, 1.675, 9.308], [-11.595, 1.695, 9.327], [-4.644, 4.655, 11.34], [-9.501, 4.949, 11.528], [-13.696, 4.936, 11.525], [-7.112, 3.349, 11.714], [-2.175, 3.355, 11.709], [-11.596, 2.83, 12.007], [-13.377, 0.782, 13.284], [-9.793, 0.798, 13.28], [-2.709, 0.923, 13.316], [-6.558, 0.915, 13.293], [-11.583, 4.958, 13.832], [-1.211, 4.987, 13.955], [-8.044, 4.996, 13.945], [-4.607, 5.036, 14.035], [-11.59, 2.255, 14.795], [-4.626, 2.213, 15.029], [-1.109, 2.329, 15.079], [-8.132, 2.338, 15.066], [-13.258, 4.029, 15.305], [-9.907, 4.028, 15.3], [-6.307, 4.016, 15.37], [-2.937, 4.007, 15.385], [-6.403, 6.47, 15.751], [-2.844, 6.467, 15.768], [-9.937, 6.41, 15.794], [-13.23, 6.404, 15.801], [-1.103, 4.644, 17.152], [-4.626, 4.759, 17.304], [-8.151, 4.643, 17.127], [-11.575, 4.73, 17.475], [-1.085, 0.834, 17.125], [-4.632, 0.689, 17.25], [-8.161, 0.837, 17.116], [-11.576, 0.675, 17.31], [-13.175, 2.463, 17.188], [-2.965, 2.471, 17.273], [-6.289, 2.478, 17.265], [-9.982, 2.465, 17.18], [-13.419, 6.422, 18.707], [-2.752, 6.427, 18.642], [-6.513, 6.42, 18.637], [-9.731, 6.422, 18.709], [-13.33, 4.0, 19.102], [-2.818, 4.047, 19.071], [-6.42, 4.034, 19.089], [-9.823, 3.996, 19.099], [-1.099, 2.094, 19.331], [-4.642, 1.77, 19.539], [-8.138, 2.102, 19.335], [-11.574, 1.877, 19.512], [-1.125, 5.267, 20.622], [-4.643, 5.225, 20.483], [-8.114, 5.235, 20.617], [-11.57, 5.227, 20.558], [-13.343, 0.738, 20.944], [-2.801, 0.727, 20.89], [-6.484, 0.725, 20.892], [-9.783, 0.736, 20.95], [-13.33, 3.125, 21.359], [-2.857, 3.121, 21.269], [-6.396, 3.12, 21.317], [-9.822, 3.116, 21.373], [-1.141, 1.412, 22.8], [-4.629, 1.414, 22.669], [-8.068, 1.442, 22.883], [-11.606, 1.449, 22.834], [-1.149, 4.055, 22.83], [-4.634, 4.035, 22.725], [-8.074, 4.025, 22.88], [-11.591, 4.021, 22.829], [-13.268, 5.755, 22.766], [-2.912, 5.736, 22.705], [-6.374, 5.756, 22.731], [-9.852, 5.764, 22.771]]}}, {"contact_face": "(10-10)", "contact_strains_percent": [1.4, -0.6], "area_angstrom2": 91.3, "formula": "Cd36Pd71Si32Te39", "electron_barrier_eV": 0.35, "hole_barrier_eV": 0.89, "interface_energy_J_per_m2": 0.81, "rough_electron_barriers_at_the_semiconductors_upper_and_lower_faces_from_the_field_in_its_middle_eV": [0.4, 0.3], "k_mesh": [4, 2, 1], "largest_force_eV_per_angstrom": 0.057, "relaxation_settled": true, "thickest_mixed_layer_angstrom": 0.0, "contact_atoms": 103, "contact_atoms_over_3.6_angstrom_from_the_semiconductors": 78, "structure_from_the_learned_potential": {"lattice_angstrom": [[0.0, 6.561, 0.0], [-13.917, 0.0, 0.0], [-6.083, 3.288, 44.851]], "species": ["Pd", "Pd", "Pd", "Pd", "Si", "Si", "Si", "Si", "Pd", "Pd", "Pd", "Pd", "Pd", "Pd", "Pd", "Pd", "Te", "Te", "Cd", "Cd", "Te", "Te", "Cd", "Cd", "Te", "Te", "Cd", "Cd", "Te", "Te", "Cd", "Te", "Cd", "Te", "Te", "Te", "Cd", "Cd", "Cd", "Te", "Te", "Te", "Cd", "Cd", "Cd", "Te", "Te", "Te", "Cd", "Cd", "Cd", "Te", "Te", "Te", "Cd", "Cd", "Cd", "Te", "Te", "Te", "Cd", "Cd", "Cd", "Te", "Te", "Te", "Cd", "Cd", "Cd", "Te", "Te", "Te", "Cd", "Cd", "Cd", "Te", "Te", "Cd", "Cd", "Te", "Cd", "Cd", "Cd", "Cd", "Te", "Te", "Te", "Cd", "Te", "Te", "Te", "Pd", "Pd", "Pd", "Pd", "Pd", "Si", "Pd", "Si", "Si", "Pd", "Si", "Pd", "Pd", "Pd", "Pd", "Pd", "Pd", "Pd", "Pd", "Si", "Si", "Si", "Si", "Pd", "Pd", "Pd", "Pd", "Pd", "Pd", "Pd", "Pd", "Si", "Si", "Si", "Si", "Pd", "Pd", "Pd", "Pd", "Pd", "Pd", "Pd", "Pd", "Si", "Si", "Si", "Si", "Pd", "Pd", "Pd", "Pd", "Pd", "Pd", "Pd", "Pd", "Si", "Si", "Si", "Si", "Pd", "Pd", "Pd", "Pd", "Pd", "Pd", "Pd", "Pd", "Si", "Si", "Si", "Si", "Pd", "Pd", "Pd", "Pd", "Pd", "Pd", "Pd", "Pd", "Si", "Si", "Si", "Si", "Pd", "Pd", "Pd", "Pd"], "cartesian_positions_angstrom": [[-6.366, 2.401, -16.517], [-2.929, 2.402, -16.508], [-9.81, 2.333, -16.473], [-13.412, 2.338, -16.462], [-9.825, 4.809, -16.234], [-13.389, 4.813, -16.213], [-6.295, 4.867, -16.184], [-2.996, 4.87, -16.174], [-1.224, -0.014, -15.982], [-8.071, -0.019, -15.998], [-11.612, 0.03, -15.853], [-4.647, 0.099, -15.807], [-11.598, 3.987, -14.881], [-1.26, 3.959, -14.807], [-8.039, 3.954, -14.827], [-4.649, 3.971, -14.748], [-6.935, 1.572, -14.005], [-2.371, 1.572, -13.996], [-9.55, 6.244, -13.733], [-13.667, 6.286, -13.722], [-11.591, 1.698, -13.589], [-4.643, 5.078, -12.087], [-6.821, 3.37, -11.667], [-2.455, 3.38, -11.665], [-0.041, 4.883, -11.366], [-9.232, 4.882, -11.355], [-11.593, 3.376, -11.217], [-4.641, 6.453, -9.496], [-6.882, 1.663, -9.376], [-2.401, 1.666, -9.378], [-0.084, 0.082, -9.128], [-11.602, 1.581, -9.086], [-9.2, 0.083, -9.123], [-0.062, 4.89, -6.918], [-9.22, 4.888, -6.916], [-4.64, 4.964, -7.047], [-11.6, 3.36, -6.877], [-6.883, 3.236, -6.988], [-2.395, 3.236, -6.986], [-11.598, 1.64, -4.639], [-6.959, 1.64, -4.639], [-2.32, 1.64, -4.639], [-9.278, 0.0, -4.639], [-4.639, 0.0, -4.639], [0.0, 0.0, -4.639], [-9.278, 4.92, -2.32], [-4.639, 4.92, -2.32], [0.0, 4.92, -2.32], [-6.959, 3.28, -2.32], [-2.32, 3.28, -2.32], [-11.598, 3.28, -2.32], [-6.959, 1.64, 0.0], [-2.32, 1.64, 0.0], [-11.598, 1.64, 0.0], [-4.639, 0.0, 0.0], [0.0, 0.0, 0.0], [-9.278, 0.0, 0.0], [-4.639, 4.92, 2.32], [0.0, 4.92, 2.32], [-9.278, 4.92, 2.32], [-2.32, 3.28, 2.32], [-11.598, 3.28, 2.32], [-6.959, 3.28, 2.32], [-2.32, 1.64, 4.639], [-11.598, 1.64, 4.639], [-6.959, 1.64, 4.639], [0.0, 0.0, 4.639], [-9.278, 0.0, 4.639], [-4.639, 0.0, 4.639], [-0.033, 4.969, 7.008], [-9.268, 4.932, 6.969], [-4.609, 4.958, 7.01], [-11.623, 3.357, 6.882], [-6.927, 3.333, 6.898], [-2.314, 3.272, 6.95], [-6.936, 1.579, 9.15], [-11.597, 1.611, 9.123], [-4.57, 6.57, 9.379], [-9.284, 6.558, 9.314], [-2.314, 1.734, 9.346], [-0.026, 6.601, 9.369], [-7.02, 3.432, 11.213], [-11.632, 3.366, 11.273], [-2.24, 3.51, 11.634], [-9.33, 4.945, 11.647], [-4.714, 4.964, 11.777], [-13.819, 5.064, 11.764], [-4.989, 1.692, 13.438], [-7.869, 1.624, 13.508], [-2.167, 1.385, 13.554], [-12.035, 1.593, 13.563], [-12.587, 5.64, 14.196], [-8.918, 5.728, 14.238], [-5.551, 5.636, 14.286], [-8.945, 3.134, 15.553], [-2.083, 3.227, 15.531], [-10.734, 4.809, 15.546], [-12.501, 3.173, 15.584], [-7.269, 4.833, 15.736], [-3.792, 4.856, 15.669], [-5.53, 3.149, 15.717], [-0.333, 4.819, 15.653], [-0.341, 0.906, 15.837], [-3.74, 0.854, 15.869], [-10.746, 0.862, 15.826], [-7.228, 0.859, 16.005], [-2.016, 5.641, 17.125], [-12.491, 5.623, 17.129], [-9.08, 5.643, 17.144], [-5.469, 5.649, 17.202], [-5.442, 1.544, 17.541], [-2.008, 1.554, 17.51], [-12.5, 1.542, 17.476], [-9.051, 1.568, 17.489], [-3.72, 3.512, 17.879], [-0.322, 3.455, 17.818], [-10.739, 3.459, 17.778], [-7.287, 3.594, 17.946], [-3.721, 0.248, 19.054], [-0.293, 0.222, 19.047], [-10.778, 0.269, 19.023], [-7.285, 0.326, 18.974], [-5.472, 4.794, 19.419], [-2.004, 4.797, 19.411], [-12.444, 4.806, 19.388], [-9.073, 4.806, 19.391], [-5.478, 2.397, 19.768], [-2.018, 2.396, 19.788], [-12.476, 2.413, 19.748], [-9.054, 2.407, 19.764], [-3.771, 4.131, 21.271], [-0.282, 4.124, 21.246], [-10.746, 4.134, 21.279], [-7.261, 4.125, 21.178], [-3.765, 1.526, 21.264], [-0.287, 1.525, 21.245], [-10.748, 1.531, 21.254], [-7.264, 1.537, 21.197], [-5.528, 6.364, 21.226], [-2.019, 6.349, 21.273], [-12.477, 6.359, 21.259], [-8.996, 6.361, 21.221], [-5.542, 2.407, 22.703], [-2.024, 2.404, 22.726], [-12.482, 2.4, 22.72], [-8.974, 2.405, 22.7], [-5.545, 4.821, 23.107], [-2.013, 4.814, 23.134], [-12.507, 4.824, 23.124], [-8.934, 4.825, 23.099], [-3.788, 0.264, 23.452], [-0.299, 0.273, 23.481], [-10.719, 0.257, 23.457], [-7.25, 0.252, 23.433], [-3.79, 3.62, 24.544], [-0.293, 3.581, 24.608], [-10.721, 3.672, 24.499], [-7.256, 3.563, 24.608], [-5.494, 1.526, 24.946], [-2.068, 1.52, 24.957], [-12.433, 1.523, 24.942], [-8.988, 1.527, 24.932], [-5.522, 5.7, 25.379], [-2.052, 5.696, 25.387], [-12.487, 5.701, 25.387], [-8.957, 5.702, 25.378], [-3.786, 0.812, 26.866], [-0.294, 0.882, 26.789], [-10.722, 0.826, 26.792], [-7.257, 0.883, 26.808], [-3.785, 4.857, 26.939], [-0.292, 4.808, 26.852], [-10.724, 4.861, 26.869], [-7.256, 4.808, 26.861], [-5.472, 3.104, 26.751], [-2.09, 3.106, 26.745], [-12.37, 3.097, 26.729], [-9.084, 3.098, 26.734]]}, "structure_relaxed_in_r2scan": {"lattice_angstrom": [[0.0, 6.561, 0.0], [-13.917, 0.0, 0.0], [-6.092, 3.268, 44.866]], "species": ["Pd", "Pd", "Pd", "Pd", "Si", "Si", "Si", "Si", "Pd", "Pd", "Pd", "Pd", "Pd", "Pd", "Pd", "Pd", "Te", "Te", "Cd", "Cd", "Te", "Te", "Cd", "Cd", "Te", "Te", "Cd", "Cd", "Te", "Te", "Cd", "Te", "Cd", "Te", "Te", "Te", "Cd", "Cd", "Cd", "Te", "Te", "Te", "Cd", "Cd", "Cd", "Te", "Te", "Te", "Cd", "Cd", "Cd", "Te", "Te", "Te", "Cd", "Cd", "Cd", "Te", "Te", "Te", "Cd", "Cd", "Cd", "Te", "Te", "Te", "Cd", "Cd", "Cd", "Te", "Te", "Te", "Cd", "Cd", "Cd", "Te", "Te", "Cd", "Cd", "Te", "Cd", "Cd", "Cd", "Cd", "Te", "Te", "Te", "Cd", "Te", "Te", "Te", "Pd", "Pd", "Pd", "Pd", "Pd", "Si", "Pd", "Si", "Si", "Pd", "Si", "Pd", "Pd", "Pd", "Pd", "Pd", "Pd", "Pd", "Pd", "Si", "Si", "Si", "Si", "Pd", "Pd", "Pd", "Pd", "Pd", "Pd", "Pd", "Pd", "Si", "Si", "Si", "Si", "Pd", "Pd", "Pd", "Pd", "Pd", "Pd", "Pd", "Pd", "Si", "Si", "Si", "Si", "Pd", "Pd", "Pd", "Pd", "Pd", "Pd", "Pd", "Pd", "Si", "Si", "Si", "Si", "Pd", "Pd", "Pd", "Pd", "Pd", "Pd", "Pd", "Pd", "Si", "Si", "Si", "Si", "Pd", "Pd", "Pd", "Pd", "Pd", "Pd", "Pd", "Pd", "Si", "Si", "Si", "Si", "Pd", "Pd", "Pd", "Pd"], "cartesian_positions_angstrom": [[-6.351, 2.407, -16.537], [-2.933, 2.406, -16.534], [-9.851, 2.357, -16.495], [-13.356, 2.356, -16.481], [-9.818, 4.814, -16.257], [-13.388, 4.812, -16.246], [-6.285, 4.866, -16.195], [-3.001, 4.868, -16.191], [-1.211, -0.003, -15.985], [-8.074, -0.003, -15.995], [-11.606, 0.017, -15.892], [-4.644, 0.091, -15.862], [-11.597, 4.016, -14.847], [-1.271, 3.95, -14.807], [-8.022, 3.95, -14.821], [-4.643, 3.963, -14.739], [-6.906, 1.564, -14.006], [-2.395, 1.556, -14.008], [-9.566, 6.183, -13.764], [-13.635, 6.192, -13.756], [-11.596, 1.69, -13.637], [-4.642, 5.049, -12.006], [-6.86, 3.375, -11.682], [-2.423, 3.38, -11.682], [-0.027, 4.895, -11.323], [-9.25, 4.9, -11.323], [-11.594, 3.363, -11.276], [-4.641, 6.444, -9.492], [-6.881, 1.669, -9.362], [-2.399, 1.669, -9.366], [-0.082, 0.103, -9.112], [-11.599, 1.597, -9.104], [-9.199, 0.103, -9.11], [-0.058, 4.89, -6.909], [-9.222, 4.89, -6.908], [-4.639, 4.969, -7.026], [-11.599, 3.358, -6.891], [-6.884, 3.243, -6.99], [-2.395, 3.242, -6.991], [-11.598, 1.64, -4.639], [-6.959, 1.64, -4.639], [-2.32, 1.64, -4.639], [-9.278, 0.0, -4.639], [-4.639, 0.0, -4.639], [0.0, 0.0, -4.639], [-9.278, 4.92, -2.32], [-4.639, 4.92, -2.32], [0.0, 4.92, -2.32], [-6.959, 3.28, -2.32], [-2.32, 3.28, -2.32], [-11.598, 3.28, -2.32], [-6.959, 1.64, 0.0], [-2.32, 1.64, 0.0], [-11.598, 1.64, 0.0], [-4.639, 0.0, 0.0], [0.0, 0.0, 0.0], [-9.278, 0.0, 0.0], [-4.639, 4.92, 2.32], [0.0, 4.92, 2.32], [-9.278, 4.92, 2.32], [-2.32, 3.28, 2.32], [-11.598, 3.28, 2.32], [-6.959, 3.28, 2.32], [-2.32, 1.64, 4.639], [-11.598, 1.64, 4.639], [-6.959, 1.64, 4.639], [0.0, 0.0, 4.639], [-9.278, 0.0, 4.639], [-4.639, 0.0, 4.639], [-0.025, 4.974, 7.002], [-9.264, 4.928, 6.958], [-4.603, 4.955, 6.994], [-11.621, 3.357, 6.892], [-6.925, 3.328, 6.911], [-2.304, 3.275, 6.957], [-6.927, 1.579, 9.15], [-11.587, 1.614, 9.12], [-4.544, 6.589, 9.347], [-9.282, 6.558, 9.306], [-2.297, 1.756, 9.35], [-0.023, 6.606, 9.378], [-7.005, 3.448, 11.204], [-11.582, 3.358, 11.285], [-2.229, 3.525, 11.677], [-9.301, 4.962, 11.632], [-4.706, 4.986, 11.711], [-13.772, 5.046, 11.735], [-4.983, 1.651, 13.457], [-7.84, 1.656, 13.528], [-2.188, 1.396, 13.566], [-12.055, 1.609, 13.58], [-12.551, 5.657, 14.183], [-8.921, 5.742, 14.225], [-5.548, 5.605, 14.245], [-8.968, 3.139, 15.567], [-2.073, 3.228, 15.559], [-10.73, 4.837, 15.571], [-12.479, 3.191, 15.604], [-7.277, 4.852, 15.747], [-3.795, 4.859, 15.68], [-5.561, 3.151, 15.714], [-0.317, 4.833, 15.649], [-0.329, 0.911, 15.869], [-3.751, 0.863, 15.92], [-10.776, 0.842, 15.842], [-7.23, 0.846, 15.984], [-2.007, 5.626, 17.126], [-12.494, 5.628, 17.152], [-9.075, 5.654, 17.147], [-5.483, 5.652, 17.194], [-5.456, 1.555, 17.542], [-2.007, 1.571, 17.51], [-12.51, 1.554, 17.495], [-9.066, 1.569, 17.494], [-3.752, 3.512, 17.871], [-0.304, 3.455, 17.824], [-10.728, 3.484, 17.799], [-7.292, 3.665, 17.991], [-3.724, 0.252, 19.05], [-0.303, 0.248, 19.058], [-10.777, 0.273, 19.032], [-7.29, 0.359, 18.959], [-5.436, 4.785, 19.413], [-2.009, 4.797, 19.404], [-12.488, 4.808, 19.397], [-9.092, 4.808, 19.397], [-5.484, 2.39, 19.779], [-2.033, 2.412, 19.791], [-12.468, 2.426, 19.764], [-9.055, 2.411, 19.77], [-3.78, 4.112, 21.293], [-0.291, 4.108, 21.273], [-10.741, 4.12, 21.303], [-7.264, 4.112, 21.184], [-3.769, 1.506, 21.255], [-0.29, 1.521, 21.235], [-10.745, 1.514, 21.253], [-7.27, 1.528, 21.194], [-5.534, 6.346, 21.228], [-2.031, 6.335, 21.275], [-12.474, 6.342, 21.264], [-8.995, 6.347, 21.228], [-5.544, 2.4, 22.704], [-2.032, 2.396, 22.722], [-12.476, 2.392, 22.722], [-8.978, 2.404, 22.708], [-5.54, 4.809, 23.106], [-2.037, 4.802, 23.134], [-12.503, 4.81, 23.126], [-8.948, 4.819, 23.11], [-3.792, 0.284, 23.46], [-0.298, 0.282, 23.468], [-10.721, 0.267, 23.468], [-7.259, 0.258, 23.43], [-3.791, 3.618, 24.572], [-0.3, 3.602, 24.59], [-10.724, 3.675, 24.525], [-7.254, 3.589, 24.594], [-5.516, 1.532, 24.94], [-2.058, 1.526, 24.949], [-12.46, 1.509, 24.934], [-8.984, 1.515, 24.925], [-5.53, 5.703, 25.368], [-2.041, 5.7, 25.376], [-12.503, 5.688, 25.389], [-8.952, 5.692, 25.391], [-3.785, 0.82, 26.804], [-0.312, 0.841, 26.794], [-10.73, 0.804, 26.756], [-7.241, 0.841, 26.815], [-3.786, 4.827, 26.888], [-0.304, 4.796, 26.87], [-10.73, 4.819, 26.84], [-7.245, 4.796, 26.877], [-5.498, 3.091, 26.754], [-2.065, 3.094, 26.749], [-12.413, 3.064, 26.725], [-9.049, 3.061, 26.729]]}}, {"contact_face": "(10-11)", "contact_strains_percent": [5.3, 1.4], "area_angstrom2": 91.3, "formula": "Cd36Pd58Si25Te36", "electron_barrier_eV": 0.24, "hole_barrier_eV": 1.0, "interface_energy_J_per_m2": 0.83, "k_mesh": [4, 2, 1], "largest_force_eV_per_angstrom": 0.063, "relaxation_settled": true, "thickest_mixed_layer_angstrom": 0.0, "contact_atoms": 83, "contact_atoms_over_3.6_angstrom_from_the_semiconductors": 52, "structure_from_the_learned_potential": {"lattice_angstrom": [[0.0, 6.561, 0.0], [-13.917, 0.0, 0.0], [5.096, 0.055, 40.966]], "species": ["Pd", "Pd", "Si", "Si", "Pd", "Pd", "Si", "Si", "Si", "Si", "Pd", "Pd", "Pd", "Pd", "Pd", "Pd", "Pd", "Pd", "Pd", "Pd", "Cd", "Te", "Cd", "Cd", "Te", "Te", "Te", "Cd", "Te", "Te", "Cd", "Cd", "Te", "Te", "Te", "Cd", "Cd", "Cd", "Te", "Te", "Te", "Cd", "Cd", "Cd", "Te", "Te", "Te", "Cd", "Cd", "Cd", "Te", "Te", "Te", "Cd", "Cd", "Cd", "Te", "Te", "Te", "Cd", "Cd", "Cd", "Te", "Te", "Te", "Cd", "Cd", "Cd", "Te", "Te", "Te", "Cd", "Cd", "Cd", "Cd", "Te", "Cd", "Te", "Te", "Cd", "Cd", "Cd", "Te", "Te", "Cd", "Te", "Te", "Te", "Te", "Cd", "Cd", "Cd", "Pd", "Pd", "Si", "Pd", "Pd", "Pd", "Pd", "Pd", "Pd", "Pd", "Pd", "Si", "Si", "Si", "Si", "Pd", "Pd", "Si", "Pd", "Pd", "Si", "Pd", "Pd", "Pd", "Pd", "Pd", "Pd", "Pd", "Pd", "Si", "Si", "Pd", "Pd", "Si", "Si", "Si", "Si", "Pd", "Pd", "Pd", "Pd", "Pd", "Pd", "Pd", "Pd", "Pd", "Pd", "Si", "Si", "Pd", "Pd", "Si", "Si", "Si", "Si", "Pd", "Pd", "Pd", "Pd", "Pd", "Pd", "Pd", "Pd"], "cartesian_positions_angstrom": [[-10.072, 6.085, -15.685], [-3.142, 2.832, -15.606], [-2.854, 5.273, -15.537], [-9.751, 1.968, -15.384], [-5.459, 4.624, -15.08], [-12.196, 1.313, -14.945], [-12.397, 5.45, -14.875], [-5.38, 1.828, -14.851], [-7.96, 5.231, -14.522], [-0.929, 2.243, -14.676], [-7.531, 2.862, -14.432], [-0.548, 6.607, -13.863], [-10.099, 3.859, -13.919], [-3.444, 0.41, -13.922], [-13.16, 3.541, -13.59], [-6.286, 0.166, -13.388], [-2.116, 4.268, -13.408], [-9.066, 0.712, -13.371], [-4.664, 2.829, -12.903], [-11.704, 5.929, -12.709], [-11.301, 2.048, -12.23], [-4.436, 5.322, -11.995], [-2.052, 1.844, -12.06], [-7.267, 2.372, -11.844], [-0.164, 5.107, -11.616], [-9.294, 5.232, -11.627], [-11.626, 1.754, -9.368], [-4.604, 6.562, -9.349], [-6.977, 1.582, -9.187], [-2.306, 1.661, -9.269], [-13.877, 0.081, -9.125], [-9.394, 0.065, -9.082], [0.013, 4.899, -6.933], [-9.275, 4.874, -6.91], [-4.634, 4.954, -7.008], [-11.593, 3.268, -6.952], [-6.916, 3.304, -6.927], [-2.335, 3.324, -6.923], [-11.598, 1.64, -4.639], [-6.959, 1.64, -4.639], [-2.32, 1.64, -4.639], [-9.278, 0.0, -4.639], [-4.639, 0.0, -4.639], [0.0, 0.0, -4.639], [-9.278, 4.92, -2.32], [-4.639, 4.92, -2.32], [0.0, 4.92, -2.32], [-6.959, 3.28, -2.32], [-2.32, 3.28, -2.32], [-11.598, 3.28, -2.32], [-6.959, 1.64, 0.0], [-2.32, 1.64, 0.0], [-11.598, 1.64, 0.0], [-4.639, 0.0, 0.0], [0.0, 0.0, 0.0], [-9.278, 0.0, 0.0], [-4.639, 4.92, 2.32], [0.0, 4.92, 2.32], [-9.278, 4.92, 2.32], [-2.32, 3.28, 2.32], [-11.598, 3.28, 2.32], [-6.959, 3.28, 2.32], [-2.32, 1.64, 4.639], [-11.598, 1.64, 4.639], [-6.959, 1.64, 4.639], [0.0, 0.0, 4.639], [-9.278, 0.0, 4.639], [-4.639, 0.0, 4.639], [0.018, 4.925, 6.956], [-9.26, 4.942, 6.994], [-4.664, 4.93, 6.977], [-11.568, 3.306, 6.921], [-6.968, 3.268, 6.954], [-2.323, 3.332, 6.902], [-13.897, 0.067, 9.229], [-2.328, 1.633, 9.18], [-4.659, 0.057, 9.262], [-11.559, 1.644, 9.229], [-6.987, 1.656, 9.311], [-9.277, 6.541, 9.344], [-2.293, 3.317, 11.425], [-11.464, 3.355, 11.44], [-13.846, 4.914, 11.486], [-4.649, 4.864, 11.548], [-7.062, 3.363, 11.548], [-9.271, 5.087, 11.8], [-1.461, 1.708, 13.64], [-11.552, 1.998, 14.016], [-6.953, 1.933, 14.116], [-13.787, 5.534, 14.239], [-4.748, 5.406, 14.278], [-9.848, 5.405, 14.681], [-9.292, 2.745, 15.167], [-2.404, 6.29, 15.42], [-2.966, 2.031, 15.724], [-12.065, 3.926, 15.834], [-5.125, 1.053, 15.898], [-1.064, 3.503, 15.846], [-7.931, 0.282, 16.049], [-10.964, 0.684, 16.439], [-3.996, 4.009, 16.497], [-6.76, 3.198, 16.636], [-13.538, 6.126, 16.859], [-13.15, 1.98, 17.01], [-6.204, 5.489, 17.006], [-1.826, 5.185, 17.404], [-8.898, 2.124, 17.374], [-9.077, 4.66, 17.385], [-1.586, 1.374, 17.618], [-11.428, 5.305, 17.892], [-4.027, 6.33, 18.07], [-11.146, 2.885, 18.263], [-4.687, 2.174, 18.132], [-6.754, 0.869, 18.545], [-13.888, 3.79, 18.46], [-9.621, 0.368, 18.888], [-2.823, 3.566, 18.98], [-5.746, 4.202, 19.076], [-12.492, 0.554, 19.251], [-8.335, 3.004, 19.578], [-1.315, 6.089, 19.621], [-8.005, 5.401, 19.84], [-1.088, 2.029, 19.953], [-10.57, 4.651, 20.399], [-3.564, 1.293, 20.372], [-10.538, 2.061, 20.429], [-3.648, 5.412, 20.29], [-6.346, 2.11, 20.784], [-13.185, 5.312, 20.757], [-5.98, 6.265, 20.998], [-12.853, 2.89, 20.871], [-8.599, 0.887, 21.459], [-1.608, 4.005, 21.488], [-11.491, 0.319, 21.901], [-4.582, 3.602, 21.579], [-7.502, 4.011, 22.058], [-0.558, 0.731, 22.0], [-10.198, 2.963, 22.706], [-3.227, 6.144, 22.568], [-9.687, 5.396, 22.666], [-2.895, 2.017, 22.706], [-12.674, 4.573, 23.103], [-5.42, 1.443, 23.193], [-12.534, 2.127, 23.126], [-5.488, 5.253, 23.128], [-8.117, 2.103, 23.733], [-1.162, 5.277, 23.649], [-7.652, 6.27, 23.78], [-0.902, 2.811, 23.909], [-10.319, 0.68, 24.484], [-3.629, 3.835, 24.214], [-13.301, 0.334, 24.471], [-6.539, 3.688, 24.686], [-9.423, 4.428, 25.013], [-2.264, 0.557, 24.979]]}, "structure_relaxed_in_r2scan": {"lattice_angstrom": [[0.0, 6.561, 0.0], [-13.917, 0.0, 0.0], [5.089, 0.056, 40.981]], "species": ["Pd", "Pd", "Si", "Si", "Pd", "Pd", "Si", "Si", "Si", "Si", "Pd", "Pd", "Pd", "Pd", "Pd", "Pd", "Pd", "Pd", "Pd", "Pd", "Cd", "Te", "Cd", "Cd", "Te", "Te", "Te", "Cd", "Te", "Te", "Cd", "Cd", "Te", "Te", "Te", "Cd", "Cd", "Cd", "Te", "Te", "Te", "Cd", "Cd", "Cd", "Te", "Te", "Te", "Cd", "Cd", "Cd", "Te", "Te", "Te", "Cd", "Cd", "Cd", "Te", "Te", "Te", "Cd", "Cd", "Cd", "Te", "Te", "Te", "Cd", "Cd", "Cd", "Te", "Te", "Te", "Cd", "Cd", "Cd", "Cd", "Te", "Cd", "Te", "Te", "Cd", "Cd", "Cd", "Te", "Te", "Cd", "Te", "Te", "Te", "Te", "Cd", "Cd", "Cd", "Pd", "Pd", "Si", "Pd", "Pd", "Pd", "Pd", "Pd", "Pd", "Pd", "Pd", "Si", "Si", "Si", "Si", "Pd", "Pd", "Si", "Pd", "Pd", "Si", "Pd", "Pd", "Pd", "Pd", "Pd", "Pd", "Pd", "Pd", "Si", "Si", "Pd", "Pd", "Si", "Si", "Si", "Si", "Pd", "Pd", "Pd", "Pd", "Pd", "Pd", "Pd", "Pd", "Pd", "Pd", "Si", "Si", "Pd", "Pd", "Si", "Si", "Si", "Si", "Pd", "Pd", "Pd", "Pd", "Pd", "Pd", "Pd", "Pd"], "cartesian_positions_angstrom": [[-10.081, 6.077, -15.635], [-3.137, 2.832, -15.573], [-2.853, 5.285, -15.506], [-9.767, 1.97, -15.382], [-5.431, 4.627, -15.108], [-12.242, 1.31, -14.963], [-12.433, 5.454, -14.884], [-5.407, 1.78, -14.869], [-7.937, 5.19, -14.606], [-0.902, 2.246, -14.753], [-7.513, 2.834, -14.441], [-0.623, 6.631, -13.909], [-10.054, 3.853, -13.896], [-3.545, 0.374, -13.897], [-13.192, 3.548, -13.614], [-6.346, 0.121, -13.379], [-2.104, 4.287, -13.362], [-9.101, 0.76, -13.371], [-4.702, 2.873, -12.953], [-11.61, 5.911, -12.751], [-11.341, 2.051, -12.25], [-4.433, 5.291, -11.962], [-2.135, 1.848, -12.106], [-7.252, 2.354, -11.836], [-0.081, 5.153, -11.643], [-9.166, 5.283, -11.63], [-11.616, 1.75, -9.351], [-4.577, 6.548, -9.355], [-6.961, 1.568, -9.153], [-2.289, 1.659, -9.278], [-13.881, 0.079, -9.137], [-9.387, 0.062, -9.095], [0.013, 4.905, -6.923], [-9.278, 4.876, -6.899], [-4.625, 4.947, -6.99], [-11.599, 3.269, -6.961], [-6.919, 3.309, -6.936], [-2.327, 3.317, -6.941], [-11.598, 1.64, -4.639], [-6.959, 1.64, -4.639], [-2.32, 1.64, -4.639], [-9.278, 0.0, -4.639], [-4.639, 0.0, -4.639], [0.0, 0.0, -4.639], [-9.278, 4.92, -2.32], [-4.639, 4.92, -2.32], [0.0, 4.92, -2.32], [-6.959, 3.28, -2.32], [-2.32, 3.28, -2.32], [-11.598, 3.28, -2.32], [-6.959, 1.64, 0.0], [-2.32, 1.64, 0.0], [-11.598, 1.64, 0.0], [-4.639, 0.0, 0.0], [0.0, 0.0, 0.0], [-9.278, 0.0, 0.0], [-4.639, 4.92, 2.32], [0.0, 4.92, 2.32], [-9.278, 4.92, 2.32], [-2.32, 3.28, 2.32], [-11.598, 3.28, 2.32], [-6.959, 3.28, 2.32], [-2.32, 1.64, 4.639], [-11.598, 1.64, 4.639], [-6.959, 1.64, 4.639], [0.0, 0.0, 4.639], [-9.278, 0.0, 4.639], [-4.639, 0.0, 4.639], [0.011, 4.93, 6.948], [-9.264, 4.935, 6.974], [-4.66, 4.928, 6.96], [-11.579, 3.306, 6.929], [-6.969, 3.271, 6.96], [-2.323, 3.325, 6.916], [-13.894, 0.065, 9.241], [-2.327, 1.624, 9.18], [-4.666, 0.053, 9.254], [-11.554, 1.639, 9.216], [-6.992, 1.65, 9.294], [-9.275, 6.528, 9.335], [-2.311, 3.304, 11.447], [-11.46, 3.349, 11.446], [-13.849, 4.897, 11.465], [-4.672, 4.847, 11.506], [-7.081, 3.341, 11.569], [-9.277, 5.098, 11.778], [-1.426, 1.733, 13.65], [-11.554, 2.02, 14.01], [-7.004, 1.949, 14.142], [-13.803, 5.495, 14.235], [-4.664, 5.448, 14.221], [-9.846, 5.39, 14.706], [-9.341, 2.736, 15.216], [-2.376, 6.329, 15.421], [-2.999, 2.057, 15.71], [-12.065, 3.938, 15.857], [-5.141, 1.032, 15.864], [-1.087, 3.525, 15.871], [-7.954, 0.289, 16.087], [-10.994, 0.671, 16.444], [-3.997, 4.053, 16.462], [-6.745, 3.162, 16.696], [-13.569, 6.127, 16.856], [-13.169, 1.965, 17.058], [-6.211, 5.483, 17.006], [-1.854, 5.217, 17.428], [-8.888, 2.111, 17.422], [-9.065, 4.65, 17.423], [-1.62, 1.384, 17.623], [-11.427, 5.291, 17.881], [-4.063, 6.349, 18.084], [-11.155, 2.872, 18.253], [-4.718, 2.178, 18.109], [-6.785, 0.866, 18.564], [-13.919, 3.786, 18.489], [-9.644, 0.358, 18.902], [-2.862, 3.572, 18.965], [-5.724, 4.211, 19.088], [-12.476, 0.501, 19.25], [-8.329, 3.021, 19.61], [-1.326, 6.105, 19.628], [-7.982, 5.415, 19.826], [-1.104, 2.044, 19.959], [-10.586, 4.627, 20.382], [-3.517, 1.295, 20.388], [-10.552, 2.056, 20.425], [-3.655, 5.402, 20.3], [-6.355, 2.113, 20.788], [-13.216, 5.299, 20.769], [-5.952, 6.284, 21.013], [-12.85, 2.879, 20.878], [-8.608, 0.873, 21.462], [-1.659, 4.0, 21.485], [-11.493, 0.289, 21.879], [-4.606, 3.582, 21.618], [-7.479, 4.037, 22.082], [-0.534, 0.736, 22.0], [-10.176, 2.979, 22.68], [-3.232, 6.147, 22.573], [-9.667, 5.396, 22.639], [-2.878, 2.015, 22.726], [-12.688, 4.552, 23.106], [-5.396, 1.414, 23.251], [-12.499, 2.111, 23.138], [-5.478, 5.276, 23.161], [-8.069, 2.109, 23.688], [-1.141, 5.291, 23.621], [-7.661, 6.273, 23.8], [-0.893, 2.824, 23.918], [-10.347, 0.687, 24.44], [-3.629, 3.83, 24.241], [-13.278, 0.33, 24.471], [-6.51, 3.686, 24.709], [-9.459, 4.451, 25.017], [-2.24, 0.538, 24.967]]}}, {"contact_face": "(10-11)", "contact_strains_percent": [5.3, 1.4], "area_angstrom2": 91.3, "formula": "Cd33Pd58Si25Te33", "electron_barrier_eV": 0.21, "hole_barrier_eV": 1.04, "interface_energy_J_per_m2": 0.85, "rough_electron_barriers_at_the_semiconductors_upper_and_lower_faces_from_the_field_in_its_middle_eV": [0.26, 0.15], "k_mesh": [4, 2, 1], "largest_force_eV_per_angstrom": 0.059, "relaxation_settled": true, "thickest_mixed_layer_angstrom": 0.0, "contact_atoms": 83, "contact_atoms_over_3.6_angstrom_from_the_semiconductors": 53, "structure_from_the_learned_potential": {"lattice_angstrom": [[0.0, 6.561, 0.0], [-13.917, 0.0, 0.0], [-0.693, 0.224, 38.571]], "species": ["Pd", "Pd", "Si", "Si", "Pd", "Pd", "Si", "Si", "Si", "Si", "Pd", "Pd", "Pd", "Pd", "Pd", "Pd", "Pd", "Pd", "Pd", "Pd", "Cd", "Te", "Cd", "Cd", "Te", "Te", "Te", "Cd", "Te", "Te", "Cd", "Cd", "Te", "Te", "Te", "Cd", "Cd", "Cd", "Te", "Te", "Te", "Cd", "Cd", "Cd", "Te", "Te", "Te", "Cd", "Cd", "Cd", "Te", "Te", "Te", "Cd", "Cd", "Cd", "Te", "Te", "Te", "Cd", "Cd", "Cd", "Te", "Te", "Te", "Cd", "Cd", "Cd", "Te", "Te", "Te", "Cd", "Cd", "Cd", "Cd", "Te", "Cd", "Te", "Cd", "Te", "Te", "Te", "Cd", "Cd", "Cd", "Te", "Pd", "Pd", "Pd", "Pd", "Pd", "Pd", "Pd", "Si", "Pd", "Pd", "Pd", "Si", "Si", "Si", "Pd", "Si", "Pd", "Pd", "Si", "Pd", "Si", "Pd", "Pd", "Pd", "Pd", "Pd", "Pd", "Pd", "Pd", "Si", "Si", "Si", "Si", "Pd", "Pd", "Si", "Si", "Pd", "Pd", "Pd", "Pd", "Pd", "Pd", "Pd", "Pd", "Pd", "Pd", "Si", "Si", "Si", "Si", "Pd", "Pd", "Si", "Si", "Pd", "Pd", "Pd", "Pd", "Pd", "Pd", "Pd", "Pd"], "cartesian_positions_angstrom": [[-8.369, 4.566, -15.607], [-1.48, 1.342, -15.663], [-1.725, 5.446, -15.575], [-8.746, 2.101, -15.376], [-13.11, 6.131, -15.158], [-6.193, 2.786, -14.954], [-6.057, 5.258, -14.906], [-13.09, 2.246, -14.968], [-10.522, 5.444, -14.592], [-3.684, 1.893, -14.695], [-10.983, 1.236, -14.396], [-3.938, 4.134, -14.016], [-8.405, 0.224, -13.861], [-1.098, 3.749, -14.013], [-12.209, 4.018, -13.565], [-5.28, 0.534, -13.542], [-9.411, 3.308, -13.365], [-2.443, -0.052, -13.418], [-13.842, 1.372, -12.968], [-6.693, 4.692, -12.744], [-7.155, 2.066, -12.232], [-0.117, 5.43, -12.093], [-2.488, 2.465, -12.072], [-11.358, 2.101, -11.82], [-9.029, 5.308, -11.657], [-4.318, 5.388, -11.648], [-6.96, 1.742, -9.358], [-0.095, 6.549, -9.348], [-2.313, 1.766, -9.324], [-11.585, 1.48, -9.136], [-4.648, 0.184, -9.095], [-9.152, 0.008, -9.061], [-0.014, 4.95, -7.006], [-9.272, 4.84, -6.89], [-4.636, 4.93, -6.957], [-11.647, 3.297, -6.936], [-6.927, 3.27, -6.954], [-2.304, 3.315, -6.92], [-11.598, 1.64, -4.639], [-6.959, 1.64, -4.639], [-2.32, 1.64, -4.639], [-9.278, 0.0, -4.639], [-4.639, 0.0, -4.639], [0.0, 0.0, -4.639], [-9.278, 4.92, -2.32], [-4.639, 4.92, -2.32], [0.0, 4.92, -2.32], [-6.959, 3.28, -2.32], [-2.32, 3.28, -2.32], [-11.598, 3.28, -2.32], [-6.959, 1.64, 0.0], [-2.32, 1.64, 0.0], [-11.598, 1.64, 0.0], [-4.639, 0.0, 0.0], [0.0, 0.0, 0.0], [-9.278, 0.0, 0.0], [-4.639, 4.92, 2.32], [0.0, 4.92, 2.32], [-9.278, 4.92, 2.32], [-2.32, 3.28, 2.32], [-11.598, 3.28, 2.32], [-6.959, 3.28, 2.32], [-2.32, 1.64, 4.639], [-11.598, 1.64, 4.639], [-6.959, 1.64, 4.639], [0.0, 0.0, 4.639], [-9.278, 0.0, 4.639], [-4.639, 0.0, 4.639], [-0.002, 4.899, 6.936], [-9.288, 4.885, 6.906], [-4.65, 4.946, 7.012], [-11.598, 3.271, 6.949], [-6.949, 3.286, 6.961], [-2.35, 3.33, 6.902], [-13.944, 0.088, 9.119], [-6.953, 1.515, 9.215], [-9.343, -0.0, 9.182], [-2.319, 1.733, 9.274], [-4.566, 6.538, 9.368], [-11.63, 1.672, 9.3], [-9.269, 4.573, 11.27], [-0.099, 5.293, 11.704], [-12.089, 2.8, 11.88], [-7.22, 2.132, 11.932], [-1.943, 2.482, 11.964], [-4.352, 5.523, 12.146], [-4.608, 1.546, 12.925], [-11.442, 5.318, 12.816], [-8.933, -0.03, 13.018], [-2.184, 0.101, 13.44], [-13.361, 0.83, 13.396], [-9.589, 2.853, 13.408], [-6.096, 4.109, 13.621], [-10.949, 0.987, 13.877], [-3.16, 3.747, 14.063], [-0.535, 4.658, 14.404], [-7.288, 1.557, 14.573], [-0.93, 2.295, 14.603], [-7.538, 5.714, 14.722], [-5.086, 2.423, 15.013], [-12.278, 2.942, 14.915], [-12.292, 5.544, 14.974], [-5.128, 6.321, 15.168], [-9.894, 4.822, 15.465], [-2.567, 5.624, 15.652], [-2.878, 1.493, 15.814], [-9.281, 2.373, 15.724], [-0.19, 0.39, 16.101], [-7.198, 3.813, 16.203], [-11.173, 0.79, 16.334], [-4.3, 4.077, 16.622], [-1.412, 3.782, 16.844], [-8.317, 0.273, 16.81], [-12.607, 4.731, 17.167], [-5.771, 1.523, 17.203], [-12.96, 2.322, 17.343], [-5.995, 5.654, 17.547], [-10.311, 5.565, 17.772], [-3.502, 2.309, 18.045], [-10.361, 3.103, 17.812], [-3.542, 6.391, 18.015], [-0.757, 5.615, 18.387], [-7.784, 2.335, 18.406], [-1.19, 1.468, 18.437], [-8.07, 4.729, 18.67], [-12.436, 0.424, 18.902], [-5.467, 3.541, 19.108], [-9.562, 0.807, 19.235], [-2.563, 4.116, 19.401], [-13.516, 3.613, 19.507], [-6.631, 0.469, 19.683], [-10.917, 4.802, 20.016], [-3.919, 1.45, 20.311], [-11.209, 2.374, 20.227], [-4.396, 5.577, 20.248], [-8.682, 5.68, 20.777], [-1.574, 2.299, 20.667], [-8.76, 2.982, 20.834], [-1.483, 6.403, 20.692], [-12.928, 5.663, 21.162], [-6.007, 2.318, 21.338], [-13.182, 1.549, 21.386], [-6.476, 4.723, 21.369], [-10.54, 0.443, 21.848], [-3.742, 3.77, 21.972], [-7.63, 0.728, 22.304], [-0.731, 4.075, 22.0], [-11.74, 3.768, 22.482], [-4.685, 0.002, 22.584]]}, "structure_relaxed_in_r2scan": {"lattice_angstrom": [[0.0, 6.561, 0.0], [-13.917, 0.0, 0.0], [-0.688, 0.228, 38.588]], "species": ["Pd", "Pd", "Si", "Si", "Pd", "Pd", "Si", "Si", "Si", "Si", "Pd", "Pd", "Pd", "Pd", "Pd", "Pd", "Pd", "Pd", "Pd", "Pd", "Cd", "Te", "Cd", "Cd", "Te", "Te", "Te", "Cd", "Te", "Te", "Cd", "Cd", "Te", "Te", "Te", "Cd", "Cd", "Cd", "Te", "Te", "Te", "Cd", "Cd", "Cd", "Te", "Te", "Te", "Cd", "Cd", "Cd", "Te", "Te", "Te", "Cd", "Cd", "Cd", "Te", "Te", "Te", "Cd", "Cd", "Cd", "Te", "Te", "Te", "Cd", "Cd", "Cd", "Te", "Te", "Te", "Cd", "Cd", "Cd", "Cd", "Te", "Cd", "Te", "Cd", "Te", "Te", "Te", "Cd", "Cd", "Cd", "Te", "Pd", "Pd", "Pd", "Pd", "Pd", "Pd", "Pd", "Si", "Pd", "Pd", "Pd", "Si", "Si", "Si", "Pd", "Si", "Pd", "Pd", "Si", "Pd", "Si", "Pd", "Pd", "Pd", "Pd", "Pd", "Pd", "Pd", "Pd", "Si", "Si", "Si", "Si", "Pd", "Pd", "Si", "Si", "Pd", "Pd", "Pd", "Pd", "Pd", "Pd", "Pd", "Pd", "Pd", "Pd", "Si", "Si", "Si", "Si", "Pd", "Pd", "Si", "Si", "Pd", "Pd", "Pd", "Pd", "Pd", "Pd", "Pd", "Pd"], "cartesian_positions_angstrom": [[-8.377, 4.572, -15.575], [-1.469, 1.334, -15.64], [-1.712, 5.431, -15.551], [-8.744, 2.109, -15.375], [-13.104, 6.113, -15.194], [-6.177, 2.784, -14.978], [-6.037, 5.242, -14.913], [-13.072, 2.299, -14.988], [-10.555, 5.488, -14.657], [-3.696, 1.879, -14.768], [-11.002, 1.281, -14.413], [-3.89, 4.085, -14.019], [-8.462, 0.22, -13.869], [-1.021, 3.765, -13.993], [-12.16, 4.048, -13.548], [-5.276, 0.536, -13.582], [-9.345, 3.255, -13.342], [-2.471, -0.069, -13.395], [-13.822, 1.306, -13.027], [-6.814, 4.702, -12.788], [-7.114, 2.038, -12.231], [-0.133, 5.433, -12.056], [-2.466, 2.439, -12.117], [-11.37, 2.098, -11.823], [-9.146, 5.278, -11.642], [-4.43, 5.397, -11.663], [-6.931, 1.738, -9.32], [-0.1, 6.54, -9.355], [-2.29, 1.798, -9.339], [-11.586, 1.477, -9.128], [-4.607, 0.18, -9.122], [-9.132, 0.016, -9.07], [-0.016, 4.949, -6.989], [-9.272, 4.846, -6.881], [-4.625, 4.939, -6.95], [-11.645, 3.297, -6.954], [-6.924, 3.286, -6.952], [-2.307, 3.313, -6.933], [-11.598, 1.64, -4.639], [-6.959, 1.64, -4.639], [-2.32, 1.64, -4.639], [-9.278, 0.0, -4.639], [-4.639, 0.0, -4.639], [0.0, 0.0, -4.639], [-9.278, 4.92, -2.32], [-4.639, 4.92, -2.32], [0.0, 4.92, -2.32], [-6.959, 3.28, -2.32], [-2.32, 3.28, -2.32], [-11.598, 3.28, -2.32], [-6.959, 1.64, 0.0], [-2.32, 1.64, 0.0], [-11.598, 1.64, 0.0], [-4.639, 0.0, 0.0], [0.0, 0.0, 0.0], [-9.278, 0.0, 0.0], [-4.639, 4.92, 2.32], [0.0, 4.92, 2.32], [-9.278, 4.92, 2.32], [-2.32, 3.28, 2.32], [-11.598, 3.28, 2.32], [-6.959, 3.28, 2.32], [-2.32, 1.64, 4.639], [-11.598, 1.64, 4.639], [-6.959, 1.64, 4.639], [0.0, 0.0, 4.639], [-9.278, 0.0, 4.639], [-4.639, 0.0, 4.639], [0.001, 4.909, 6.926], [-9.275, 4.897, 6.908], [-4.651, 4.939, 6.994], [-11.59, 3.286, 6.955], [-6.949, 3.275, 6.981], [-2.345, 3.338, 6.904], [-13.928, 0.092, 9.136], [-6.927, 1.513, 9.227], [-9.338, 0.011, 9.207], [-2.331, 1.715, 9.224], [-4.56, 6.485, 9.392], [-11.616, 1.685, 9.281], [-9.29, 4.542, 11.223], [-0.078, 5.317, 11.671], [-12.075, 2.787, 11.89], [-7.235, 2.118, 11.951], [-2.131, 2.544, 11.909], [-4.29, 5.519, 12.12], [-4.626, 1.495, 12.987], [-11.442, 5.272, 12.786], [-8.932, -0.103, 13.051], [-2.081, 0.216, 13.46], [-13.25, 0.791, 13.401], [-9.567, 2.853, 13.426], [-6.077, 4.137, 13.614], [-10.892, 0.963, 13.882], [-3.213, 3.779, 14.059], [-0.563, 4.624, 14.407], [-7.296, 1.543, 14.569], [-0.935, 2.238, 14.545], [-7.5, 5.715, 14.76], [-5.121, 2.448, 15.042], [-12.312, 2.935, 14.932], [-12.301, 5.497, 14.968], [-5.109, 6.333, 15.212], [-9.903, 4.803, 15.477], [-2.585, 5.634, 15.632], [-2.885, 1.512, 15.817], [-9.263, 2.373, 15.753], [-0.166, 0.39, 16.098], [-7.176, 3.799, 16.194], [-11.164, 0.787, 16.329], [-4.291, 4.084, 16.623], [-1.418, 3.81, 16.849], [-8.338, 0.274, 16.831], [-12.602, 4.721, 17.174], [-5.78, 1.518, 17.229], [-12.976, 2.312, 17.338], [-6.011, 5.63, 17.542], [-10.322, 5.588, 17.795], [-3.484, 2.323, 18.055], [-10.359, 3.111, 17.807], [-3.602, 6.414, 18.03], [-0.726, 5.622, 18.398], [-7.763, 2.326, 18.437], [-1.198, 1.462, 18.429], [-8.087, 4.694, 18.678], [-12.408, 0.425, 18.888], [-5.432, 3.577, 19.113], [-9.534, 0.837, 19.277], [-2.549, 4.158, 19.388], [-13.533, 3.608, 19.505], [-6.643, 0.418, 19.68], [-10.912, 4.808, 20.027], [-3.94, 1.448, 20.32], [-11.223, 2.38, 20.249], [-4.402, 5.579, 20.265], [-8.689, 5.666, 20.8], [-1.604, 2.316, 20.67], [-8.806, 3.015, 20.891], [-1.471, 6.434, 20.698], [-12.955, 5.658, 21.133], [-6.038, 2.31, 21.309], [-13.188, 1.544, 21.393], [-6.476, 4.713, 21.391], [-10.521, 0.482, 21.88], [-3.711, 3.783, 21.957], [-7.634, 0.728, 22.304], [-0.764, 4.086, 22.0], [-11.795, 3.813, 22.473], [-4.65, -0.029, 22.611]]}}], "notes_on_the_results": {"notes": ["the search could add or remove atoms at the chemical potentials given, as if from a reservoir, and the interface energy includes what that gained; had the two crystals been their only source, with pure elements left over, the same cells would give 1.23 J/m², or less if those elements reacted in turn", "the calculated gap is 0.2 to 0.4 eV narrower than the measured one"]}, "run_times": ["structure search with the learned potential PET-MAD, 4 runs (148 to 178 atoms): 769 to 1,118 s each on 16 vCPUs (AMD EPYC).", "r²SCAN relaxation in our DFT code, 4 runs (148 to 178 atoms): 257 to 574 s each on 16 vCPUs (AMD EPYC, Intel Xeon).", "r²SCAN single point in our DFT code (148 atoms): 3,226 s on 16 vCPUs (Intel Xeon).", "r²SCAN single point in our DFT code (178 atoms): 185 s on 60 vCPUs (AMD EPYC).", "r²SCAN single point in our DFT code, 2 runs (149 to 155 atoms): 321 to 330 s each on 16 vCPUs (Intel Xeon)."]}